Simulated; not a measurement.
{"material": "YB₂ on AlN(10-10)", "family": "contacts to nitride semiconductors", "design": {"semiconductor": "AlN", "face": "(10-10)", "contact": "YB2"}, "name": "YB₂ on AlN(10-10)", "semiconductor": "AlN", "semiconductor_face": "(10-10)", "contact": "YB2", "contact_structure": "relaxed from COD 1510853", "contact_space_group": "P6/mmm", "spin": "none, so any magnetic order is left out", "terminating_element": null, "segregated_element": null, "method": "Periodic cells of alternating semiconductor and contact, each with two interfaces and its own orientation of the contact, which takes the strain. The learned potential PET-MAD chose each cell's endings and arrangement. Our DFT code then relaxed all but the semiconductor's middle in r²SCAN (PAW, 480 eV). A barrier joins r²SCAN's Fermi level to the bulk's HSE06 band edges through the electrostatic potential in that middle, with spin–orbit coupling in the valence edge. It and the interface energy are means of the cell's two interfaces. The interface energy is against the bulk semiconductor and the strained contact, whose strain energy is the learned potential's, at the chemical potentials given, which are in the middle of any range that is left free, and against the pure element for any added atoms. That with no reservoir has each cell at the potentials that favour it least, of those that the two crystals allow. A relaxation has settled once its forces are under 0.12 eV/Å and the next step promises under 0.03 eV, or once they are under 0.35 eV/Å and two steps have gained under 0.03 eV.", "check_against_measurements": {"summary": "This method failed its comparison with measurements on such contacts. Against published electron barriers of 13 contacts on GaN and AlN, it was 1.16 eV off (root mean square), though studies of n-type and p-type layers differ by more than that among themselves. Within one study, the difference between two contacts was 1.00 eV off, which is worse than the 0.42 eV of predicting none. AlGaN₂, BN, most compounds and interface energies are unchecked. That comparison came before the search was made to favour stoichiometric faces, and a rerun of most of its cases was still worse than predicting none. The calculated gaps of GaN and AlN are 3.15 and 5.61 eV, against a measured 3.43 (Liu et al., MRS Proceedings) and 6.02 (Physical Review B 82, 075208, 2010). So these values are this method's, and aren't known to be a real contact's.", "properties": {}}, "notes": ["every interface is clean and at 0 K; the search lets the outer 3 to 4 Å of each crystal mix, which for a reactive metal can take up most or all of the contact, as that may be only 11 Å thick", "the search is short and can miss the lowest arrangement, and the barriers have no image lowering or band bending", "the k-mesh is shifted to leave out the zone's centre, so states at a band's very edge aren't sampled; a negative barrier means that the Fermi level lies in the band, and its size is rough", "VASP supplied the band edges' small steps from the k-mesh to the true extrema, and the spin–orbit shift", "in choosing the cells, any more or less N than a stoichiometric face has was priced at whichever end of the semiconductor's range of chemical potentials favours it least"], "electron_barrier_eV": 2.75, "hole_barrier_eV": 2.86, "hse06_band_gap_eV": 5.61, "interface_energy_J_per_m2": 2.04, "interface_energy_with_no_reservoir_J_per_m2": 2.15, "values_are": "means over the cells", "cells_without_a_result": 0, "barrier_standard_error_eV": 0.27, "barrier_standard_error_is": "from these cells' scatter", "chemical_potentials_against_the_elements_eV": {"Al": -1.63, "N": -1.63, "Y": -0.96, "B": -0.48}, "cells": [{"contact_face": "(10-11)", "contact_strains_percent": [3.5, -5.9], "area_angstrom2": 61.8, "formula": "Al72B48N72Y24", "electron_barrier_eV": 3.1, "hole_barrier_eV": 2.51, "interface_energy_J_per_m2": 1.53, "rough_electron_barriers_at_the_semiconductors_upper_and_lower_faces_from_the_field_in_its_middle_eV": [3.19, 3.01], "k_mesh": [4, 4, 1], "largest_force_eV_per_angstrom": 0.059, "relaxation_settled": true, "thickest_mixed_layer_angstrom": 0.0, "contact_atoms": 72, "contact_atoms_over_3.6_angstrom_from_the_semiconductors": 48, "structure_from_the_learned_potential": {"lattice_angstrom": [[6.212, 0.0, 0.0], [0.0, 9.947, 0.0], [-1.537, -2.497, 38.816]], "species": ["B", "B", "B", "B", "Y", "Y", "Y", "Y", "B", "B", "B", "B", "B", "B", "B", "B", "Y", "Y", "B", "B", "Y", "Y", "B", "B", "N", "N", "Al", "Al", "Al", "Al", "N", "N", "N", "N", "Al", "Al", "N", "N", "Al", "Al", "Al", "Al", "Al", "Al", "N", "N", "N", "N", "N", "N", "N", "N", "Al", "Al", "Al", "Al", "Al", "N", "Al", "N", "Al", "N", "Al", "N", "Al", "N", "Al", "N", "Al", "N", "Al", "N", "Al", "N", "Al", "N", "Al", "N", "Al", "N", "Al", "N", "Al", "N", "Al", "N", "Al", "N", "Al", "N", "Al", "N", "Al", "N", "Al", "N", "Al", "N", "Al", "N", "Al", "N", "Al", "N", "Al", "N", "Al", "N", "Al", "N", "Al", "N", "Al", "N", "Al", "N", "Al", "N", "Al", "N", "Al", "N", "Al", "N", "Al", "N", "Al", "N", "Al", "N", "Al", "N", "Al", "N", "Al", "N", "Al", "Al", "Al", "Al", "N", "N", "N", "N", "N", "N", "Al", "Al", "N", "N", "Al", "Al", "Al", "Al", "N", "N", "Al", "Al", "N", "N", "N", "N", "Al", "Al", "Al", "Al", "N", "N", "B", "B", "Y", "Y", "B", "B", "Y", "Y", "B", "B", "B", "B", "B", "B", "B", "B", "Y", "Y", "Y", "Y", "B", "B", "B", "B", "B", "B", "B", "B", "Y", "Y", "Y", "Y", "B", "B", "B", "B", "B", "B", "B", "B", "Y", "Y", "Y", "Y", "B", "B", "B", "B"], "cartesian_positions_angstrom": [[-0.001, 7.725, -16.327], [3.105, 7.725, -16.327], [4.658, 2.77, -16.234], [1.552, 2.77, -16.234], [-0.001, 0.598, -15.878], [3.105, 0.598, -15.878], [4.659, 5.545, -15.849], [1.553, 5.545, -15.849], [4.658, 8.176, -15.761], [1.553, 8.176, -15.761], [-0.001, 3.228, -15.709], [3.105, 3.228, -15.709], [4.659, 0.152, -13.584], [1.553, 0.152, -13.584], [0.004, 5.157, -13.538], [3.11, 5.157, -13.538], [3.107, 7.796, -13.459], [0.002, 7.796, -13.459], [-0.0, 0.498, -13.357], [3.106, 0.498, -13.357], [1.554, 2.786, -13.292], [4.66, 2.786, -13.292], [4.662, 5.5, -13.284], [1.556, 5.5, -13.284], [-0.002, 3.07, -11.3], [3.104, 3.07, -11.3], [3.103, 4.974, -11.259], [-0.003, 4.974, -11.259], [-0.002, 9.962, -11.194], [3.104, 9.962, -11.194], [-0.002, 8.084, -11.183], [3.104, 8.084, -11.183], [1.55, 5.556, -10.342], [4.656, 5.556, -10.342], [1.551, 7.475, -10.328], [4.657, 7.475, -10.328], [1.551, 0.618, -10.313], [4.657, 0.617, -10.313], [4.657, 2.502, -10.297], [1.551, 2.503, -10.297], [1.552, 4.989, -8.517], [4.658, 4.989, -8.517], [1.552, 9.946, -8.509], [4.658, 9.946, -8.508], [4.658, 3.09, -8.526], [1.552, 3.09, -8.526], [4.658, 8.05, -8.521], [1.552, 8.05, -8.521], [-0.001, 5.57, -7.628], [3.104, 5.57, -7.628], [-0.001, 0.599, -7.624], [3.105, 0.599, -7.624], [3.105, 7.471, -7.622], [-0.001, 7.471, -7.622], [3.105, 2.496, -7.616], [-0.001, 2.496, -7.616], [3.106, 0.012, -5.823], [3.106, 8.06, -5.832], [3.106, 4.988, -5.825], [3.106, 3.089, -5.834], [6.212, 0.011, -5.823], [6.212, 8.06, -5.832], [6.212, 4.988, -5.825], [6.212, 3.089, -5.834], [1.553, 7.475, -4.931], [1.553, 5.576, -4.931], [1.553, 2.501, -4.931], [1.553, 0.602, -4.931], [4.659, 7.475, -4.931], [4.659, 5.576, -4.931], [4.659, 2.501, -4.931], [4.659, 0.602, -4.931], [4.659, 0.014, -3.138], [4.659, 8.062, -3.138], [4.659, 4.988, -3.138], [4.659, 3.089, -3.138], [1.553, 0.014, -3.138], [1.553, 8.062, -3.138], [1.553, 4.988, -3.138], [1.553, 3.089, -3.138], [3.106, 7.475, -2.242], [3.106, 5.576, -2.242], [3.106, 2.501, -2.242], [3.106, 0.602, -2.242], [6.212, 7.475, -2.242], [6.212, 5.576, -2.242], [6.212, 2.501, -2.242], [6.212, 0.602, -2.242], [6.212, 0.014, -0.448], [6.212, 8.062, -0.448], [6.212, 4.988, -0.448], [6.212, 3.089, -0.448], [3.106, 0.014, -0.448], [3.106, 8.062, -0.448], [3.106, 4.988, -0.448], [3.106, 3.089, -0.448], [4.659, 7.475, 0.448], [4.659, 5.576, 0.448], [4.659, 2.501, 0.448], [4.659, 0.602, 0.448], [1.553, 7.475, 0.448], [1.553, 5.576, 0.448], [1.553, 2.501, 0.448], [1.553, 0.602, 0.448], [1.553, 0.014, 2.242], [1.553, 8.062, 2.242], [1.553, 4.988, 2.242], [1.553, 3.089, 2.242], [4.659, 0.014, 2.242], [4.659, 8.062, 2.242], [4.659, 4.988, 2.242], [4.659, 3.089, 2.242], [6.212, 7.475, 3.138], [6.212, 5.576, 3.138], [6.212, 2.501, 3.138], [6.212, 0.602, 3.138], [3.106, 7.475, 3.138], [3.106, 5.576, 3.138], [3.106, 2.501, 3.138], [3.106, 0.602, 3.138], [3.106, 0.014, 4.931], [3.106, 8.062, 4.931], [3.106, 4.988, 4.931], [3.106, 3.089, 4.931], [6.212, 0.014, 4.931], [6.212, 8.062, 4.931], [6.212, 4.988, 4.931], [6.212, 3.089, 4.931], [1.553, 7.476, 5.822], [1.553, 5.577, 5.835], [1.553, 2.5, 5.825], [1.553, 0.602, 5.832], [4.659, 7.476, 5.822], [4.659, 5.577, 5.835], [4.659, 2.5, 5.825], [4.659, 0.602, 5.831], [1.554, 4.986, 7.619], [4.66, 4.986, 7.619], [4.66, 9.963, 7.621], [1.554, 9.962, 7.62], [1.554, 8.061, 7.622], [4.66, 8.062, 7.621], [1.554, 3.089, 7.629], [4.66, 3.09, 7.629], [6.213, 0.594, 8.521], [3.106, 0.594, 8.521], [3.108, 7.482, 8.506], [0.002, 7.482, 8.506], [6.213, 5.581, 8.531], [3.106, 5.581, 8.531], [0.001, 2.489, 8.514], [3.107, 2.489, 8.514], [0.002, 4.986, 10.304], [3.108, 4.986, 10.304], [3.109, 8.056, 10.315], [0.003, 8.056, 10.315], [0.002, 9.97, 10.326], [3.108, 9.97, 10.326], [0.002, 3.101, 10.328], [3.107, 3.101, 10.328], [1.555, 0.624, 11.188], [4.661, 0.624, 11.188], [4.662, 7.476, 11.198], [1.556, 7.476, 11.198], [1.555, 2.5, 11.225], [4.661, 2.499, 11.225], [4.66, 5.559, 11.295], [1.555, 5.559, 11.295], [3.121, 2.726, 13.297], [0.015, 2.726, 13.297], [0.012, 5.408, 13.313], [3.118, 5.408, 13.313], [1.569, 7.734, 13.369], [4.675, 7.734, 13.369], [1.567, 0.39, 13.475], [4.673, 0.39, 13.475], [1.567, 3.065, 13.513], [4.673, 3.065, 13.513], [0.016, 8.06, 13.58], [3.122, 8.06, 13.58], [4.673, 5.004, 15.728], [1.567, 5.004, 15.728], [3.121, 0.06, 15.779], [0.015, 0.06, 15.779], [3.121, 2.67, 15.861], [0.015, 2.67, 15.861], [1.568, 7.62, 15.89], [4.674, 7.62, 15.89], [3.119, 5.451, 16.252], [0.014, 5.451, 16.252], [1.567, 0.502, 16.346], [4.673, 0.502, 16.346], [3.122, 6.719, 17.91], [0.016, 6.719, 17.91], [4.675, 1.734, 17.914], [1.569, 1.734, 17.914], [0.015, 9.44, 18.287], [3.121, 9.44, 18.287], [1.568, 4.46, 18.26], [4.674, 4.46, 18.26], [4.674, 7.244, 18.603], [1.568, 7.244, 18.603], [0.015, 2.279, 18.616], [3.121, 2.279, 18.616], [4.675, 8.434, 20.228], [1.569, 8.434, 20.228], [0.016, 3.452, 20.217], [3.122, 3.452, 20.217], [1.568, 1.268, 20.569], [4.674, 1.268, 20.569], [3.121, 6.237, 20.541], [0.015, 6.237, 20.541], [0.016, 8.961, 20.924], [3.122, 8.961, 20.924], [1.569, 4.0, 20.92], [4.675, 4.0, 20.92]]}, "structure_relaxed_in_r2scan": {"lattice_angstrom": [[6.212, 0.0, 0.0], [0.0, 9.947, 0.0], [-1.544, -2.867, 38.693]], "species": ["B", "B", "B", "B", "Y", "Y", "Y", "Y", "B", "B", "B", "B", "B", "B", "B", "B", "Y", "Y", "B", "B", "Y", "Y", "B", "B", "N", "N", "Al", "Al", "Al", "Al", "N", "N", "N", "N", "Al", "Al", "N", "N", "Al", "Al", "Al", "Al", "Al", "Al", "N", "N", "N", "N", "N", "N", "N", "N", "Al", "Al", "Al", "Al", "Al", "N", "Al", "N", "Al", "N", "Al", "N", "Al", "N", "Al", "N", "Al", "N", "Al", "N", "Al", "N", "Al", "N", "Al", "N", "Al", "N", "Al", "N", "Al", "N", "Al", "N", "Al", "N", "Al", "N", "Al", "N", "Al", "N", "Al", "N", "Al", "N", "Al", "N", "Al", "N", "Al", "N", "Al", "N", "Al", "N", "Al", "N", "Al", "N", "Al", "N", "Al", "N", "Al", "N", "Al", "N", "Al", "N", "Al", "N", "Al", "N", "Al", "N", "Al", "N", "Al", "N", "Al", "N", "Al", "N", "Al", "Al", "Al", "Al", "N", "N", "N", "N", "N", "N", "Al", "Al", "N", "N", "Al", "Al", "Al", "Al", "N", "N", "Al", "Al", "N", "N", "N", "N", "Al", "Al", "Al", "Al", "N", "N", "B", "B", "Y", "Y", "B", "B", "Y", "Y", "B", "B", "B", "B", "B", "B", "B", "B", "Y", "Y", "Y", "Y", "B", "B", "B", "B", "B", "B", "B", "B", "Y", "Y", "Y", "Y", "B", "B", "B", "B", "B", "B", "B", "B", "Y", "Y", "Y", "Y", "B", "B", "B", "B"], "cartesian_positions_angstrom": [[-0.0, 8.06, -16.232], [3.106, 8.06, -16.232], [4.659, 3.12, -16.099], [1.553, 3.12, -16.099], [-0.0, 0.906, -15.867], [3.106, 0.906, -15.867], [4.658, 5.943, -15.865], [1.552, 5.943, -15.865], [4.659, 8.598, -15.506], [1.553, 8.598, -15.506], [-0.0, 3.585, -15.418], [3.106, 3.585, -15.418], [4.659, -0.152, -14.06], [1.553, -0.152, -14.06], [0.0, 4.875, -13.84], [3.106, 4.875, -13.84], [3.106, 7.703, -13.395], [0.0, 7.703, -13.395], [0.0, 0.374, -13.429], [3.106, 0.374, -13.429], [1.553, 2.549, -13.208], [4.659, 2.549, -13.208], [4.659, 5.376, -13.415], [1.553, 5.376, -13.415], [0.0, 3.052, -11.239], [3.106, 3.052, -11.239], [3.106, 4.924, -11.27], [0.0, 4.924, -11.27], [-0.0, 9.958, -11.247], [3.106, 9.958, -11.247], [0.0, 8.058, -11.155], [3.106, 8.058, -11.155], [1.553, 5.543, -10.351], [4.659, 5.543, -10.351], [1.553, 7.458, -10.323], [4.659, 7.458, -10.323], [1.553, 0.611, -10.327], [4.659, 0.611, -10.327], [4.659, 2.492, -10.266], [1.553, 2.492, -10.266], [1.553, 4.983, -8.531], [4.659, 4.983, -8.531], [1.553, 9.939, -8.537], [4.659, 9.939, -8.537], [4.659, 3.087, -8.498], [1.553, 3.086, -8.498], [4.659, 8.044, -8.513], [1.553, 8.044, -8.513], [0.0, 5.568, -7.634], [3.106, 5.568, -7.634], [0.0, 0.592, -7.631], [3.106, 0.592, -7.631], [3.106, 7.47, -7.625], [-0.0, 7.47, -7.625], [3.106, 2.489, -7.61], [-0.0, 2.489, -7.61], [3.106, 0.009, -5.833], [3.106, 8.058, -5.828], [3.106, 4.988, -5.834], [3.106, 3.089, -5.825], [6.212, 0.009, -5.833], [6.212, 8.059, -5.828], [6.212, 4.988, -5.834], [6.212, 3.089, -5.825], [1.553, 7.475, -4.931], [1.553, 5.576, -4.931], [1.553, 2.501, -4.931], [1.553, 0.602, -4.931], [4.659, 7.475, -4.931], [4.659, 5.576, -4.931], [4.659, 2.501, -4.931], [4.659, 0.602, -4.931], [4.659, 0.014, -3.138], [4.659, 8.062, -3.138], [4.659, 4.988, -3.138], [4.659, 3.089, -3.138], [1.553, 0.014, -3.138], [1.553, 8.062, -3.138], [1.553, 4.988, -3.138], [1.553, 3.089, -3.138], [3.106, 7.475, -2.242], [3.106, 5.576, -2.242], [3.106, 2.501, -2.242], [3.106, 0.602, -2.242], [6.212, 7.475, -2.242], [6.212, 5.576, -2.242], [6.212, 2.501, -2.242], [6.212, 0.602, -2.242], [6.212, 0.014, -0.448], [6.212, 8.062, -0.448], [6.212, 4.988, -0.448], [6.212, 3.089, -0.448], [3.106, 0.014, -0.448], [3.106, 8.062, -0.448], [3.106, 4.988, -0.448], [3.106, 3.089, -0.448], [4.659, 7.475, 0.448], [4.659, 5.576, 0.448], [4.659, 2.501, 0.448], [4.659, 0.602, 0.448], [1.553, 7.475, 0.448], [1.553, 5.576, 0.448], [1.553, 2.501, 0.448], [1.553, 0.602, 0.448], [1.553, 0.014, 2.242], [1.553, 8.062, 2.242], [1.553, 4.988, 2.242], [1.553, 3.089, 2.242], [4.659, 0.014, 2.242], [4.659, 8.062, 2.242], [4.659, 4.988, 2.242], [4.659, 3.089, 2.242], [6.212, 7.475, 3.138], [6.212, 5.576, 3.138], [6.212, 2.501, 3.138], [6.212, 0.602, 3.138], [3.106, 7.475, 3.138], [3.106, 5.576, 3.138], [3.106, 2.501, 3.138], [3.106, 0.602, 3.138], [3.106, 0.014, 4.931], [3.106, 8.062, 4.931], [3.106, 4.988, 4.931], [3.106, 3.089, 4.931], [6.212, 0.014, 4.931], [6.212, 8.062, 4.931], [6.212, 4.988, 4.931], [6.212, 3.089, 4.931], [1.553, 7.474, 5.828], [1.553, 5.575, 5.833], [1.553, 2.499, 5.831], [1.553, 0.602, 5.827], [4.659, 7.474, 5.828], [4.659, 5.575, 5.833], [4.659, 2.499, 5.831], [4.659, 0.602, 5.827], [1.554, 4.986, 7.629], [4.66, 4.986, 7.629], [4.66, 9.962, 7.626], [1.554, 9.962, 7.626], [1.554, 8.061, 7.618], [4.66, 8.061, 7.618], [1.554, 3.089, 7.626], [4.66, 3.089, 7.626], [6.213, 0.596, 8.515], [3.107, 0.596, 8.515], [3.107, 7.48, 8.513], [0.001, 7.479, 8.513], [6.213, 5.58, 8.53], [3.107, 5.58, 8.53], [0.001, 2.488, 8.52], [3.107, 2.488, 8.52], [0.001, 4.989, 10.321], [3.107, 4.99, 10.321], [3.108, 8.057, 10.305], [0.002, 8.057, 10.305], [0.002, 9.968, 10.337], [3.108, 9.968, 10.337], [0.001, 3.106, 10.312], [3.107, 3.107, 10.312], [1.555, 0.616, 11.183], [4.661, 0.616, 11.183], [4.661, 7.468, 11.192], [1.555, 7.468, 11.192], [1.554, 2.483, 11.204], [4.66, 2.483, 11.204], [4.66, 5.562, 11.289], [1.554, 5.562, 11.289], [3.115, 2.686, 13.3], [0.009, 2.686, 13.3], [0.009, 5.422, 13.374], [3.115, 5.422, 13.374], [1.562, 7.776, 13.363], [4.668, 7.776, 13.363], [1.561, 0.432, 13.509], [4.667, 0.432, 13.509], [1.561, 3.101, 13.514], [4.667, 3.101, 13.514], [0.009, 8.096, 13.608], [3.115, 8.096, 13.608], [4.668, 5.073, 15.715], [1.562, 5.073, 15.715], [3.115, 0.144, 15.773], [0.009, 0.144, 15.773], [3.115, 2.758, 15.862], [0.009, 2.758, 15.862], [1.562, 7.692, 15.914], [4.668, 7.692, 15.914], [3.115, 5.529, 16.309], [0.009, 5.529, 16.309], [1.562, 0.564, 16.364], [4.668, 0.564, 16.364], [3.115, 6.77, 17.907], [0.009, 6.77, 17.907], [4.668, 1.782, 17.914], [1.562, 1.782, 17.914], [0.009, 9.47, 18.284], [3.115, 9.47, 18.284], [1.562, 4.487, 18.251], [4.668, 4.487, 18.251], [4.668, 7.286, 18.625], [1.562, 7.286, 18.625], [0.009, 2.295, 18.611], [3.115, 2.295, 18.611], [4.668, 8.476, 20.196], [1.562, 8.476, 20.196], [0.009, 3.486, 20.177], [3.115, 3.486, 20.177], [1.562, 1.257, 20.594], [4.668, 1.257, 20.594], [3.115, 6.235, 20.552], [0.01, 6.235, 20.552], [0.009, 8.995, 20.929], [3.115, 8.995, 20.929], [1.562, 4.01, 20.908], [4.668, 4.01, 20.908]]}}, {"contact_face": "(10-10)", "contact_strains_percent": [0.7, -3.7], "area_angstrom2": 61.8, "formula": "Al72B46N72Y25", "electron_barrier_eV": 2.93, "hole_barrier_eV": 2.68, "interface_energy_J_per_m2": 2.24, "k_mesh": [6, 2, 1], "largest_force_eV_per_angstrom": 0.101, "relaxation_settled": true, "thickest_mixed_layer_angstrom": 0.0, "contact_atoms": 71, "contact_atoms_over_3.6_angstrom_from_the_semiconductors": 55, "structure_from_the_learned_potential": {"lattice_angstrom": [[0.0, 4.974, 0.0], [-12.424, 0.0, 0.0], [-4.034, 0.507, 39.259]], "species": ["B", "B", "B", "B", "B", "B", "B", "B", "B", "B", "Y", "Y", "Y", "B", "Y", "B", "Y", "B", "Al", "Al", "N", "N", "N", "N", "Al", "Al", "N", "N", "Al", "Al", "Al", "N", "Al", "N", "Al", "Al", "N", "N", "Al", "N", "N", "Al", "N", "N", "Al", "Al", "N", "N", "Al", "Al", "Al", "N", "Al", "N", "Al", "N", "Al", "N", "Al", "N", "Al", "N", "Al", "N", "Al", "N", "Al", "N", "Al", "N", "Al", "N", "Al", "N", "Al", "N", "Al", "N", "Al", "N", "Al", "N", "Al", "N", "Al", "N", "Al", "N", "Al", "N", "Al", "N", "Al", "N", "Al", "N", "Al", "N", "Al", "N", "Al", "N", "Al", "N", "Al", "N", "Al", "N", "Al", "N", "Al", "N", "Al", "N", "Al", "N", "Al", "N", "Al", "N", "Al", "N", "Al", "N", "Al", "N", "Al", "N", "Al", "N", "Al", "Al", "N", "N", "Al", "Al", "N", "N", "Al", "N", "N", "Al", "N", "N", "Al", "Al", "N", "Al", "N", "Al", "Al", "Al", "N", "N", "Al", "Al", "N", "N", "N", "N", "Al", "Al", "B", "Y", "B", "Y", "B", "Y", "Y", "Y", "B", "B", "B", "B", "B", "B", "B", "B", "B", "B", "Y", "Y", "Y", "Y", "Y", "B", "B", "B", "B", "B", "B", "B", "B", "B", "B", "Y", "Y", "Y", "Y", "Y", "B", "B", "B", "B", "B", "B", "B", "B", "B", "B", "Y", "Y", "Y", "Y", "Y"], "cartesian_positions_angstrom": [[-4.63, 0.278, -15.988], [-2.11, 2.184, -15.782], [-7.154, 3.372, -15.758], [-9.569, 1.298, -15.714], [-12.12, 4.268, -15.7], [-5.83, 4.39, -15.003], [-3.442, 1.125, -15.003], [-0.919, 3.234, -14.94], [-8.354, 2.335, -14.929], [-10.854, 0.304, -14.79], [-8.296, 4.858, -13.815], [-1.018, 0.738, -13.803], [-3.172, 3.263, -13.475], [-5.386, 4.886, -13.417], [-6.157, 2.318, -13.38], [-3.851, 0.721, -13.357], [-10.873, 2.835, -13.174], [-10.863, 0.341, -13.086], [-6.149, 4.88, -11.26], [-3.148, 0.134, -11.243], [-9.403, 3.098, -11.231], [-12.335, 3.079, -11.223], [-6.239, 3.012, -11.206], [-3.094, 3.197, -11.203], [-12.251, 4.947, -11.141], [-9.504, 4.974, -11.125], [-7.806, 0.562, -10.472], [-1.49, 0.644, -10.45], [-1.514, 2.563, -10.395], [-7.826, 2.484, -10.385], [-4.647, 2.512, -10.332], [-4.68, 0.619, -10.302], [-10.873, 2.499, -10.192], [-10.881, 0.633, -10.102], [-7.772, 4.964, -8.562], [-1.544, 4.996, -8.561], [-7.784, 3.063, -8.569], [-1.539, 3.095, -8.564], [-4.66, 4.983, -8.52], [-4.661, 3.088, -8.534], [-10.87, 3.096, -8.433], [-10.874, 4.976, -8.376], [-3.093, 0.606, -7.656], [-6.23, 0.591, -7.655], [-6.219, 2.495, -7.648], [-3.099, 2.511, -7.646], [-9.282, 0.596, -7.6], [-0.035, 0.607, -7.593], [-0.023, 2.502, -7.597], [-9.299, 2.491, -7.595], [-6.216, 0.013, -5.837], [-6.215, 3.084, -5.85], [-3.101, 0.018, -5.838], [-3.103, 3.089, -5.848], [-0.012, 0.012, -5.804], [-0.005, 3.092, -5.818], [-9.305, 0.009, -5.805], [-9.313, 3.088, -5.819], [-7.765, 2.501, -4.931], [-7.765, 0.602, -4.931], [-4.659, 2.501, -4.931], [-4.659, 0.602, -4.931], [-1.553, 2.501, -4.931], [-1.553, 0.602, -4.931], [-10.871, 2.501, -4.931], [-10.871, 0.602, -4.931], [-4.659, 0.014, -3.138], [-4.659, 3.089, -3.138], [-1.553, 0.014, -3.138], [-1.553, 3.089, -3.138], [-10.871, 0.014, -3.138], [-10.871, 3.089, -3.138], [-7.765, 0.014, -3.138], [-7.765, 3.089, -3.138], [-6.212, 2.501, -2.242], [-6.212, 0.602, -2.242], [-3.106, 2.501, -2.242], [-3.106, 0.602, -2.242], [0.0, 2.501, -2.242], [0.0, 0.602, -2.242], [-9.318, 2.501, -2.242], [-9.318, 0.602, -2.242], [-3.106, 0.014, -0.448], [-3.106, 3.089, -0.448], [0.0, 0.014, -0.448], [0.0, 3.089, -0.448], [-9.318, 0.014, -0.448], [-9.318, 3.089, -0.448], [-6.212, 0.014, -0.448], [-6.212, 3.089, -0.448], [-4.659, 2.501, 0.448], [-4.659, 0.602, 0.448], [-1.553, 2.501, 0.448], [-1.553, 0.602, 0.448], [-10.871, 2.501, 0.448], [-10.871, 0.602, 0.448], [-7.765, 2.501, 0.448], [-7.765, 0.602, 0.448], [-1.553, 0.014, 2.242], [-1.553, 3.089, 2.242], [-10.871, 0.014, 2.242], [-10.871, 3.089, 2.242], [-7.765, 0.014, 2.242], [-7.765, 3.089, 2.242], [-4.659, 0.014, 2.242], [-4.659, 3.089, 2.242], [-3.106, 2.501, 3.138], [-3.106, 0.602, 3.138], [0.0, 2.501, 3.138], [0.0, 0.602, 3.138], [-9.318, 2.501, 3.138], [-9.318, 0.602, 3.138], [-6.212, 2.501, 3.138], [-6.212, 0.602, 3.138], [0.0, 0.014, 4.931], [0.0, 3.089, 4.931], [-9.318, 0.014, 4.931], [-9.318, 3.089, 4.931], [-6.212, 0.014, 4.931], [-6.212, 3.089, 4.931], [-3.106, 0.014, 4.931], [-3.106, 3.089, 4.931], [-1.565, 2.499, 5.804], [-1.558, 0.606, 5.818], [-10.858, 2.496, 5.805], [-10.866, 0.602, 5.818], [-7.769, 2.501, 5.837], [-7.768, 0.598, 5.849], [-4.654, 2.506, 5.838], [-4.656, 0.603, 5.848], [-10.85, 4.979, 7.594], [-1.574, 4.99, 7.598], [-1.585, 3.096, 7.593], [-10.833, 3.084, 7.599], [-4.65, 5.0, 7.646], [-7.77, 4.984, 7.648], [-7.78, 3.08, 7.655], [-4.643, 3.095, 7.657], [-0.001, 2.491, 8.375], [-12.421, 0.611, 8.432], [-6.211, 0.604, 8.534], [-6.21, 2.5, 8.52], [-3.09, 0.611, 8.566], [-9.335, 0.579, 8.567], [-9.322, 2.479, 8.56], [-3.093, 2.512, 8.562], [-0.006, 3.122, 10.102], [-12.424, 4.987, 10.19], [-6.227, 3.11, 10.303], [-6.196, 5.003, 10.333], [-9.376, 4.972, 10.382], [-3.063, 0.079, 10.397], [-3.038, 3.134, 10.451], [-9.356, 3.051, 10.469], [-11.053, 2.489, 11.122], [-1.376, 2.464, 11.142], [-4.643, 0.713, 11.21], [-7.79, 0.53, 11.203], [-1.459, 0.595, 11.224], [-10.953, 0.613, 11.229], [-4.696, 2.624, 11.243], [-7.699, 2.398, 11.256], [-12.416, 2.832, 13.085], [-12.414, 0.353, 13.167], [-5.4, 3.22, 13.362], [-7.7, 4.813, 13.374], [-6.934, 2.409, 13.41], [-4.722, 0.794, 13.484], [-2.565, 3.233, 13.8], [-9.84, 2.383, 13.804], [-12.405, 2.804, 14.787], [-9.902, 4.831, 14.92], [-2.469, 0.759, 14.947], [-7.369, 1.908, 14.996], [-4.976, 3.618, 15.003], [-1.249, 1.794, 15.702], [-11.124, 3.797, 15.707], [-8.699, 0.893, 15.752], [-3.656, 4.678, 15.785], [-6.165, 2.767, 15.983], [-11.175, 1.31, 16.664], [-8.651, 3.355, 16.716], [-3.694, 2.222, 16.752], [-1.184, 4.282, 16.677], [-6.176, 0.288, 16.711], [-11.152, 3.795, 17.707], [-8.678, 0.842, 17.73], [-3.677, 4.73, 17.757], [-1.212, 1.795, 17.73], [-6.171, 2.774, 17.79], [-12.397, 2.798, 18.624], [-9.924, 4.8, 18.622], [-4.918, 3.761, 18.693], [-2.442, 0.782, 18.652], [-7.427, 1.796, 18.674], [-12.397, 0.317, 19.62], [-9.914, 2.314, 19.605], [-4.929, 1.273, 19.645], [-2.442, 3.276, 19.639], [-7.423, 4.278, 19.622], [-12.398, 2.807, 20.615], [-9.927, 4.796, 20.565], [-4.921, 3.76, 20.627], [-2.445, 0.791, 20.636], [-7.42, 1.784, 20.577], [-1.205, 1.798, 21.536], [-11.167, 3.83, 21.503], [-6.169, 2.742, 21.523], [-3.691, 4.771, 21.546], [-8.674, 0.796, 21.463], [-1.234, 4.292, 22.584], [-11.14, 1.369, 22.526], [-6.184, 0.235, 22.515], [-3.668, 2.289, 22.583], [-8.669, 3.282, 22.542]]}, "structure_relaxed_in_r2scan": {"lattice_angstrom": [[0.0, 4.974, 0.0], [-12.424, 0.0, 0.0], [-4.033, 0.51, 39.245]], "species": ["B", "B", "B", "B", "B", "B", "B", "B", "B", "B", "Y", "Y", "Y", "B", "Y", "B", "Y", "B", "Al", "Al", "N", "N", "N", "N", "Al", "Al", "N", "N", "Al", "Al", "Al", "N", "Al", "N", "Al", "Al", "N", "N", "Al", "N", "N", "Al", "N", "N", "Al", "Al", "N", "N", "Al", "Al", "Al", "N", "Al", "N", "Al", "N", "Al", "N", "Al", "N", "Al", "N", "Al", "N", "Al", "N", "Al", "N", "Al", "N", "Al", "N", "Al", "N", "Al", "N", "Al", "N", "Al", "N", "Al", "N", "Al", "N", "Al", "N", "Al", "N", "Al", "N", "Al", "N", "Al", "N", "Al", "N", "Al", "N", "Al", "N", "Al", "N", "Al", "N", "Al", "N", "Al", "N", "Al", "N", "Al", "N", "Al", "N", "Al", "N", "Al", "N", "Al", "N", "Al", "N", "Al", "N", "Al", "N", "Al", "N", "Al", "N", "Al", "Al", "N", "N", "Al", "Al", "N", "N", "Al", "N", "N", "Al", "N", "N", "Al", "Al", "N", "Al", "N", "Al", "Al", "Al", "N", "N", "Al", "Al", "N", "N", "N", "N", "Al", "Al", "B", "Y", "B", "Y", "B", "Y", "Y", "Y", "B", "B", "B", "B", "B", "B", "B", "B", "B", "B", "Y", "Y", "Y", "Y", "Y", "B", "B", "B", "B", "B", "B", "B", "B", "B", "B", "Y", "Y", "Y", "Y", "Y", "B", "B", "B", "B", "B", "B", "B", "B", "B", "B", "Y", "Y", "Y", "Y", "Y"], "cartesian_positions_angstrom": [[-4.626, 0.258, -15.986], [-2.127, 2.193, -15.806], [-7.145, 3.345, -15.786], [-9.544, 1.268, -15.756], [-12.145, 4.277, -15.742], [-5.81, 4.352, -15.008], [-3.461, 1.151, -15.009], [-0.939, 3.249, -14.961], [-8.344, 2.314, -14.956], [-10.857, 0.293, -14.797], [-8.286, 4.855, -13.825], [-1.04, 0.746, -13.816], [-3.195, 3.319, -13.558], [-5.432, 4.905, -13.426], [-6.154, 2.302, -13.437], [-3.862, 0.737, -13.372], [-10.877, 2.819, -13.136], [-10.865, 0.33, -13.106], [-6.17, 4.894, -11.24], [-3.142, 0.104, -11.223], [-9.4, 3.103, -11.212], [-12.325, 3.081, -11.201], [-6.234, 3.023, -11.22], [-3.09, 3.18, -11.232], [-12.259, 4.95, -11.135], [-9.489, 4.973, -11.11], [-7.807, 0.572, -10.439], [-1.493, 0.64, -10.437], [-1.515, 2.56, -10.409], [-7.815, 2.49, -10.393], [-4.646, 2.518, -10.354], [-4.677, 0.621, -10.3], [-10.869, 2.507, -10.178], [-10.878, 0.64, -10.102], [-7.772, 4.97, -8.561], [-1.542, 4.999, -8.565], [-7.778, 3.07, -8.564], [-1.541, 3.098, -8.566], [-4.659, 4.986, -8.525], [-4.658, 3.093, -8.54], [-10.867, 3.103, -8.419], [-10.872, 4.983, -8.381], [-3.093, 0.608, -7.655], [-6.225, 0.595, -7.651], [-6.214, 2.499, -7.655], [-3.1, 2.513, -7.654], [-9.283, 0.6, -7.594], [-0.033, 0.61, -7.591], [-0.024, 2.505, -7.601], [-9.294, 2.496, -7.596], [-6.216, 0.014, -5.842], [-6.214, 3.084, -5.848], [-3.101, 0.018, -5.843], [-3.103, 3.088, -5.846], [-0.012, 0.012, -5.808], [-0.006, 3.092, -5.815], [-9.306, 0.01, -5.808], [-9.312, 3.09, -5.814], [-7.765, 2.501, -4.931], [-7.765, 0.602, -4.931], [-4.659, 2.501, -4.931], [-4.659, 0.602, -4.931], [-1.553, 2.501, -4.931], [-1.553, 0.602, -4.931], [-10.871, 2.501, -4.931], [-10.871, 0.602, -4.931], [-4.659, 0.014, -3.138], [-4.659, 3.089, -3.138], [-1.553, 0.014, -3.138], [-1.553, 3.089, -3.138], [-10.871, 0.014, -3.138], [-10.871, 3.089, -3.138], [-7.765, 0.014, -3.138], [-7.765, 3.089, -3.138], [-6.212, 2.501, -2.242], [-6.212, 0.602, -2.242], [-3.106, 2.501, -2.242], [-3.106, 0.602, -2.242], [0.0, 2.501, -2.242], [0.0, 0.602, -2.242], [-9.318, 2.501, -2.242], [-9.318, 0.602, -2.242], [-3.106, 0.014, -0.448], [-3.106, 3.089, -0.448], [0.0, 0.014, -0.448], [0.0, 3.089, -0.448], [-9.318, 0.014, -0.448], [-9.318, 3.089, -0.448], [-6.212, 0.014, -0.448], [-6.212, 3.089, -0.448], [-4.659, 2.501, 0.448], [-4.659, 0.602, 0.448], [-1.553, 2.501, 0.448], [-1.553, 0.602, 0.448], [-10.871, 2.501, 0.448], [-10.871, 0.602, 0.448], [-7.765, 2.501, 0.448], [-7.765, 0.602, 0.448], [-1.553, 0.014, 2.242], [-1.553, 3.089, 2.242], [-10.871, 0.014, 2.242], [-10.871, 3.089, 2.242], [-7.765, 0.014, 2.242], [-7.765, 3.089, 2.242], [-4.659, 0.014, 2.242], [-4.659, 3.089, 2.242], [-3.106, 2.501, 3.138], [-3.106, 0.602, 3.138], [0.0, 2.501, 3.138], [0.0, 0.602, 3.138], [-9.318, 2.501, 3.138], [-9.318, 0.602, 3.138], [-6.212, 2.501, 3.138], [-6.212, 0.602, 3.138], [0.0, 0.014, 4.931], [0.0, 3.089, 4.931], [-9.318, 0.014, 4.931], [-9.318, 3.089, 4.931], [-6.212, 0.014, 4.931], [-6.212, 3.089, 4.931], [-3.106, 0.014, 4.931], [-3.106, 3.089, 4.931], [-1.565, 2.5, 5.808], [-1.559, 0.606, 5.815], [-10.858, 2.497, 5.808], [-10.865, 0.603, 5.814], [-7.769, 2.501, 5.842], [-7.767, 0.598, 5.848], [-4.654, 2.505, 5.844], [-4.656, 0.602, 5.846], [-10.847, 4.983, 7.596], [-1.576, 4.993, 7.601], [-1.585, 3.098, 7.591], [-10.835, 3.088, 7.594], [-4.652, 5.002, 7.654], [-7.766, 4.987, 7.655], [-7.777, 3.083, 7.652], [-4.645, 3.097, 7.655], [-0.001, 2.497, 8.381], [-12.42, 0.617, 8.419], [-6.21, 0.608, 8.54], [-6.21, 2.501, 8.525], [-3.093, 0.612, 8.566], [-9.331, 0.584, 8.564], [-9.324, 2.485, 8.562], [-3.094, 2.513, 8.565], [-0.006, 3.128, 10.102], [-12.422, 4.995, 10.178], [-6.227, 3.111, 10.3], [-6.196, 5.008, 10.355], [-9.366, 4.98, 10.394], [-3.068, 0.076, 10.409], [-3.044, 3.129, 10.435], [-9.358, 3.061, 10.44], [-11.041, 2.487, 11.108], [-1.388, 2.465, 11.136], [-4.642, 0.698, 11.234], [-7.786, 0.542, 11.22], [-1.453, 0.596, 11.202], [-10.953, 0.618, 11.211], [-4.691, 2.594, 11.224], [-7.719, 2.412, 11.24], [-12.417, 2.822, 13.107], [-12.429, 0.34, 13.136], [-5.399, 3.232, 13.372], [-7.697, 4.804, 13.435], [-6.969, 2.428, 13.427], [-4.74, 0.845, 13.563], [-2.589, 3.251, 13.818], [-9.835, 2.386, 13.822], [-12.405, 2.796, 14.797], [-9.885, 4.808, 14.954], [-2.48, 0.773, 14.965], [-7.35, 1.874, 15.008], [-5.0, 3.647, 15.01], [-1.274, 1.81, 15.749], [-11.097, 3.773, 15.751], [-8.694, 0.87, 15.778], [-3.674, 4.692, 15.816], [-6.16, 2.751, 15.985], [-11.173, 1.299, 16.677], [-8.653, 3.338, 16.735], [-3.698, 2.214, 16.757], [-1.194, 4.284, 16.679], [-6.188, 0.282, 16.749], [-11.155, 3.781, 17.707], [-8.676, 0.832, 17.746], [-3.687, 4.724, 17.763], [-1.214, 1.802, 17.725], [-6.176, 2.769, 17.796], [-12.399, 2.794, 18.618], [-9.925, 4.794, 18.622], [-4.919, 3.756, 18.686], [-2.448, 0.772, 18.643], [-7.428, 1.792, 18.668], [-12.398, 0.305, 19.603], [-9.918, 2.297, 19.612], [-4.928, 1.272, 19.64], [-2.448, 3.271, 19.646], [-7.423, 4.27, 19.614], [-12.4, 2.806, 20.609], [-9.926, 4.786, 20.558], [-4.926, 3.752, 20.621], [-2.444, 0.784, 20.63], [-7.422, 1.775, 20.575], [-1.205, 1.78, 21.523], [-11.16, 3.818, 21.484], [-6.173, 2.736, 21.498], [-3.691, 4.773, 21.539], [-8.673, 0.786, 21.447], [-1.232, 4.278, 22.566], [-11.143, 1.357, 22.51], [-6.188, 0.23, 22.491], [-3.678, 2.288, 22.57], [-8.678, 3.274, 22.494]]}}, {"contact_face": "(10-11)", "contact_strains_percent": [2.0, -4.5], "area_angstrom2": 61.8, "formula": "Al72B49N72Y24", "electron_barrier_eV": 2.21, "hole_barrier_eV": 3.4, "interface_energy_J_per_m2": 2.36, "k_mesh": [6, 2, 1], "largest_force_eV_per_angstrom": 0.081, "relaxation_settled": true, "thickest_mixed_layer_angstrom": 0.0, "contact_atoms": 73, "contact_atoms_over_3.6_angstrom_from_the_semiconductors": 49, "structure_from_the_learned_potential": {"lattice_angstrom": [[0.0, 4.974, 0.0], [-12.424, 0.0, 0.0], [-0.934, -2.016, 38.603]], "species": ["B", "B", "B", "B", "Y", "Y", "Y", "Y", "B", "B", "B", "B", "B", "B", "B", "B", "Y", "B", "Y", "B", "B", "Y", "B", "Y", "B", "N", "Al", "N", "Al", "N", "Al", "N", "Al", "N", "N", "N", "Al", "Al", "Al", "N", "Al", "N", "Al", "N", "Al", "Al", "N", "Al", "N", "N", "N", "N", "Al", "Al", "N", "Al", "Al", "Al", "N", "Al", "N", "Al", "N", "Al", "N", "Al", "N", "Al", "N", "Al", "N", "Al", "N", "Al", "N", "Al", "N", "Al", "N", "Al", "N", "Al", "N", "Al", "N", "Al", "N", "Al", "N", "Al", "N", "Al", "N", "Al", "N", "Al", "N", "Al", "N", "Al", "N", "Al", "N", "Al", "N", "Al", "N", "Al", "N", "Al", "N", "Al", "N", "Al", "N", "Al", "N", "Al", "N", "Al", "N", "Al", "N", "Al", "N", "Al", "N", "Al", "N", "Al", "N", "Al", "N", "Al", "N", "Al", "N", "Al", "Al", "N", "Al", "Al", "N", "N", "N", "N", "Al", "Al", "N", "Al", "Al", "N", "N", "Al", "N", "N", "Al", "Al", "N", "N", "Al", "Al", "N", "N", "Al", "Al", "Al", "N", "N", "B", "B", "Y", "B", "Y", "Y", "B", "Y", "B", "B", "B", "B", "B", "B", "B", "B", "Y", "Y", "Y", "Y", "B", "B", "B", "B", "B", "B", "B", "B", "Y", "Y", "Y", "Y", "B", "B", "B", "B", "B", "B", "B", "B", "Y", "Y", "Y", "Y", "B", "B", "B", "B"], "cartesian_positions_angstrom": [[-1.328, 0.629, -16.382], [-4.442, 4.348, -16.389], [-7.54, 3.134, -16.345], [-10.624, 1.928, -16.307], [-3.577, 1.871, -16.01], [-6.669, 0.665, -15.986], [-9.778, 4.43, -15.952], [-0.443, 3.177, -15.931], [-2.749, 4.358, -15.761], [-5.831, 3.196, -15.617], [-8.906, 2.018, -15.55], [-12.049, 0.741, -15.498], [-1.911, 0.417, -14.695], [-5.515, 2.172, -14.167], [-8.507, 0.967, -14.132], [-11.399, 4.853, -14.057], [-4.471, 4.582, -13.718], [-0.458, 0.414, -13.56], [-7.752, 3.448, -13.531], [-9.794, 5.003, -13.482], [-6.737, 0.998, -13.4], [-10.733, 2.334, -13.276], [-2.046, 0.449, -13.038], [-1.715, 2.908, -13.005], [-5.887, 2.221, -12.573], [-6.169, 3.082, -11.368], [-9.418, 4.907, -11.329], [-9.358, 2.997, -11.287], [-6.262, 0.126, -11.279], [-0.038, 3.078, -11.276], [-0.08, 4.979, -11.254], [-3.016, 3.148, -11.146], [-2.961, 0.066, -11.087], [-4.646, 0.612, -10.399], [-10.934, 0.586, -10.388], [-7.821, 0.55, -10.394], [-7.838, 2.45, -10.367], [-4.581, 2.527, -10.347], [-10.9, 2.49, -10.302], [-1.482, 0.636, -10.168], [-1.495, 2.512, -10.166], [-7.763, 3.059, -8.596], [-7.783, 4.959, -8.553], [-4.663, 3.082, -8.567], [-10.886, 4.981, -8.532], [-4.664, 4.979, -8.524], [-10.88, 3.081, -8.536], [-1.532, 4.988, -8.405], [-1.538, 3.104, -8.431], [-6.225, 0.589, -7.669], [-9.321, 0.59, -7.661], [-3.13, 0.605, -7.619], [-6.221, 2.489, -7.648], [-9.314, 2.49, -7.637], [-12.394, 0.606, -7.585], [-3.121, 2.501, -7.597], [-12.401, 2.495, -7.57], [-6.214, 0.013, -5.833], [-6.213, 3.084, -5.862], [-3.112, 0.014, -5.806], [-3.112, 3.092, -5.829], [0.009, 0.011, -5.794], [0.005, 3.094, -5.812], [-9.319, 0.014, -5.832], [-9.315, 3.085, -5.856], [-7.765, 2.501, -4.931], [-7.765, 0.602, -4.931], [-4.659, 2.501, -4.931], [-4.659, 0.602, -4.931], [-1.553, 2.501, -4.931], [-1.553, 0.602, -4.931], [-10.871, 2.501, -4.931], [-10.871, 0.602, -4.931], [-4.659, 0.014, -3.138], [-4.659, 3.089, -3.138], [-1.553, 0.014, -3.138], [-1.553, 3.089, -3.138], [-10.871, 0.014, -3.138], [-10.871, 3.089, -3.138], [-7.765, 0.014, -3.138], [-7.765, 3.089, -3.138], [-6.212, 2.501, -2.242], [-6.212, 0.602, -2.242], [-3.106, 2.501, -2.242], [-3.106, 0.602, -2.242], [0.0, 2.501, -2.242], [0.0, 0.602, -2.242], [-9.318, 2.501, -2.242], [-9.318, 0.602, -2.242], [-3.106, 0.014, -0.448], [-3.106, 3.089, -0.448], [0.0, 0.014, -0.448], [0.0, 3.089, -0.448], [-9.318, 0.014, -0.448], [-9.318, 3.089, -0.448], [-6.212, 0.014, -0.448], [-6.212, 3.089, -0.448], [-4.659, 2.501, 0.448], [-4.659, 0.602, 0.448], [-1.553, 2.501, 0.448], [-1.553, 0.602, 0.448], [-10.871, 2.501, 0.448], [-10.871, 0.602, 0.448], [-7.765, 2.501, 0.448], [-7.765, 0.602, 0.448], [-1.553, 0.014, 2.242], [-1.553, 3.089, 2.242], [-10.871, 0.014, 2.242], [-10.871, 3.089, 2.242], [-7.765, 0.014, 2.242], [-7.765, 3.089, 2.242], [-4.659, 0.014, 2.242], [-4.659, 3.089, 2.242], [-3.106, 2.501, 3.138], [-3.106, 0.602, 3.138], [0.0, 2.501, 3.138], [0.0, 0.602, 3.138], [-9.318, 2.501, 3.138], [-9.318, 0.602, 3.138], [-6.212, 2.501, 3.138], [-6.212, 0.602, 3.138], [0.0, 0.014, 4.931], [0.0, 3.089, 4.931], [-9.318, 0.014, 4.931], [-9.318, 3.089, 4.931], [-6.212, 0.014, 4.931], [-6.212, 3.089, 4.931], [-3.106, 0.014, 4.931], [-3.106, 3.089, 4.931], [-1.556, 2.496, 5.827], [-1.564, 0.593, 5.866], [-10.872, 2.499, 5.808], [-10.876, 0.604, 5.822], [-7.765, 2.504, 5.8], [-7.754, 0.612, 5.816], [-4.657, 2.501, 5.818], [-4.651, 0.599, 5.865], [-7.74, 5.001, 7.582], [-10.874, 4.984, 7.59], [-7.758, 3.109, 7.594], [-1.571, 4.965, 7.653], [-4.641, 4.982, 7.653], [-10.888, 3.087, 7.616], [-4.646, 3.085, 7.634], [-1.572, 3.063, 7.662], [-9.298, 0.624, 8.425], [-6.226, 2.519, 8.471], [-9.315, 2.513, 8.467], [-0.012, 0.574, 8.525], [-12.417, 2.468, 8.501], [-3.128, 2.466, 8.526], [-6.188, 0.628, 8.546], [-3.109, 0.564, 8.673], [-9.274, 5.019, 10.179], [-6.256, 3.165, 10.25], [-9.34, 3.126, 10.258], [-12.34, 4.93, 10.29], [-6.272, 0.072, 10.325], [-0.012, 3.031, 10.361], [-3.162, 3.033, 10.391], [-3.098, 4.936, 10.5], [-1.568, 2.328, 11.063], [-10.798, 0.525, 11.075], [-7.793, 0.726, 11.169], [-4.817, 2.617, 11.187], [-10.824, 2.386, 11.201], [-7.834, 2.638, 11.204], [-1.447, 0.482, 11.33], [-4.687, 0.625, 11.519], [-1.377, 1.074, 12.888], [-4.402, 4.695, 12.896], [-9.78, 4.917, 13.118], [-7.587, 3.331, 13.262], [-6.736, 0.977, 13.289], [-0.405, 3.779, 13.31], [-10.667, 2.419, 13.332], [-3.536, 2.367, 13.541], [-5.878, 3.476, 13.714], [-2.788, 4.884, 13.811], [-11.987, 1.29, 13.891], [-8.965, 2.408, 13.91], [-2.322, 3.902, 15.291], [-11.648, 0.185, 15.305], [-5.447, 2.576, 15.306], [-8.577, 1.347, 15.351], [-1.481, 1.442, 15.672], [-4.618, 0.144, 15.695], [-7.709, 3.897, 15.705], [-10.806, 2.714, 15.773], [-0.64, 3.989, 16.089], [-6.848, 1.441, 16.084], [-9.947, 0.249, 16.105], [-3.742, 2.683, 16.114], [-3.346, 1.7, 17.607], [-0.266, 2.948, 17.632], [-6.454, 0.452, 17.616], [-9.568, 4.198, 17.644], [-5.609, 2.978, 17.995], [-2.494, 4.241, 18.014], [-8.708, 1.741, 18.023], [-11.818, 0.506, 18.034], [-4.748, 0.532, 18.393], [-1.63, 1.803, 18.406], [-7.86, 4.272, 18.417], [-10.966, 3.04, 18.437], [-4.369, 4.508, 19.933], [-1.254, 0.794, 19.962], [-7.475, 3.273, 19.923], [-10.58, 2.046, 19.946], [-6.617, 0.826, 20.309], [-3.508, 2.057, 20.28], [-9.725, 4.574, 20.346], [-0.402, 3.332, 20.368], [-5.753, 3.359, 20.694], [-2.649, 4.608, 20.718], [-8.859, 2.128, 20.719], [-11.978, 0.889, 20.758]]}, "structure_relaxed_in_r2scan": {"lattice_angstrom": [[0.0, 4.974, 0.0], [-12.424, 0.0, 0.0], [-1.017, -2.184, 38.653]], "species": ["B", "B", "B", "B", "Y", "Y", "Y", "Y", "B", "B", "B", "B", "B", "B", "B", "B", "Y", "B", "Y", "B", "B", "Y", "B", "Y", "B", "N", "Al", "N", "Al", "N", "Al", "N", "Al", "N", "N", "N", "Al", "Al", "Al", "N", "Al", "N", "Al", "N", "Al", "Al", "N", "Al", "N", "N", "N", "N", "Al", "Al", "N", "Al", "Al", "Al", "N", "Al", "N", "Al", "N", "Al", "N", "Al", "N", "Al", "N", "Al", "N", "Al", "N", "Al", "N", "Al", "N", "Al", "N", "Al", "N", "Al", "N", "Al", "N", "Al", "N", "Al", "N", "Al", "N", "Al", "N", "Al", "N", "Al", "N", "Al", "N", "Al", "N", "Al", "N", "Al", "N", "Al", "N", "Al", "N", "Al", "N", "Al", "N", "Al", "N", "Al", "N", "Al", "N", "Al", "N", "Al", "N", "Al", "N", "Al", "N", "Al", "N", "Al", "N", "Al", "N", "Al", "N", "Al", "N", "Al", "Al", "N", "Al", "Al", "N", "N", "N", "N", "Al", "Al", "N", "Al", "Al", "N", "N", "Al", "N", "N", "Al", "Al", "N", "N", "Al", "Al", "N", "N", "Al", "Al", "Al", "N", "N", "B", "B", "Y", "B", "Y", "Y", "B", "Y", "B", "B", "B", "B", "B", "B", "B", "B", "Y", "Y", "Y", "Y", "B", "B", "B", "B", "B", "B", "B", "B", "Y", "Y", "Y", "Y", "B", "B", "B", "B", "B", "B", "B", "B", "Y", "Y", "Y", "Y", "B", "B", "B", "B"], "cartesian_positions_angstrom": [[-1.237, 0.844, -16.362], [-4.41, 4.474, -16.462], [-7.47, 3.286, -16.398], [-10.604, 2.071, -16.388], [-3.527, 1.992, -16.087], [-6.62, 0.82, -16.029], [-9.714, 4.574, -16.012], [-0.398, 3.391, -15.972], [-2.751, 4.492, -15.828], [-5.777, 3.337, -15.69], [-8.848, 2.153, -15.596], [-11.885, 0.94, -15.714], [-1.91, 0.357, -14.654], [-5.417, 2.316, -14.172], [-8.475, 1.111, -14.186], [-11.388, 5.07, -14.171], [-4.414, 4.744, -13.819], [-0.486, 0.178, -13.55], [-7.706, 3.574, -13.619], [-9.779, 5.135, -13.523], [-6.713, 1.093, -13.421], [-10.738, 2.516, -13.337], [-2.016, 0.36, -12.987], [-1.845, 2.795, -13.007], [-5.88, 2.333, -12.595], [-6.183, 3.11, -11.338], [-9.434, 4.929, -11.348], [-9.371, 3.027, -11.27], [-6.248, 0.135, -11.306], [-0.035, 3.042, -11.257], [-0.102, 4.948, -11.27], [-3.012, 3.139, -11.061], [-2.974, 0.051, -11.088], [-4.658, 0.625, -10.374], [-10.945, 0.574, -10.372], [-7.817, 0.566, -10.394], [-7.839, 2.464, -10.404], [-4.589, 2.533, -10.343], [-10.902, 2.476, -10.321], [-1.487, 0.622, -10.143], [-1.489, 2.494, -10.162], [-7.767, 3.068, -8.591], [-7.786, 4.969, -8.585], [-4.672, 3.089, -8.539], [-10.891, 4.974, -8.558], [-4.671, 4.989, -8.544], [-10.882, 3.074, -8.526], [-1.532, 4.979, -8.415], [-1.534, 3.095, -8.406], [-6.233, 0.592, -7.659], [-9.324, 0.588, -7.66], [-3.133, 0.602, -7.609], [-6.231, 2.495, -7.656], [-9.314, 2.491, -7.655], [-12.392, 0.598, -7.574], [-3.124, 2.501, -7.605], [-12.398, 2.488, -7.574], [-6.216, 0.014, -5.849], [-6.215, 3.083, -5.848], [-3.114, 0.013, -5.819], [-3.113, 3.091, -5.816], [0.01, 0.008, -5.804], [0.006, 3.09, -5.798], [-9.319, 0.014, -5.851], [-9.315, 3.082, -5.849], [-7.765, 2.501, -4.931], [-7.765, 0.602, -4.931], [-4.659, 2.501, -4.931], [-4.659, 0.602, -4.931], [-1.553, 2.501, -4.931], [-1.553, 0.602, -4.931], [-10.871, 2.501, -4.931], [-10.871, 0.602, -4.931], [-4.659, 0.014, -3.138], [-4.659, 3.089, -3.138], [-1.553, 0.014, -3.138], [-1.553, 3.089, -3.138], [-10.871, 0.014, -3.138], [-10.871, 3.089, -3.138], [-7.765, 0.014, -3.138], [-7.765, 3.089, -3.138], [-6.212, 2.501, -2.242], [-6.212, 0.602, -2.242], [-3.106, 2.501, -2.242], [-3.106, 0.602, -2.242], [0.0, 2.501, -2.242], [0.0, 0.602, -2.242], [-9.318, 2.501, -2.242], [-9.318, 0.602, -2.242], [-3.106, 0.014, -0.448], [-3.106, 3.089, -0.448], [0.0, 0.014, -0.448], [0.0, 3.089, -0.448], [-9.318, 0.014, -0.448], [-9.318, 3.089, -0.448], [-6.212, 0.014, -0.448], [-6.212, 3.089, -0.448], [-4.659, 2.501, 0.448], [-4.659, 0.602, 0.448], [-1.553, 2.501, 0.448], [-1.553, 0.602, 0.448], [-10.871, 2.501, 0.448], [-10.871, 0.602, 0.448], [-7.765, 2.501, 0.448], [-7.765, 0.602, 0.448], [-1.553, 0.014, 2.242], [-1.553, 3.089, 2.242], [-10.871, 0.014, 2.242], [-10.871, 3.089, 2.242], [-7.765, 0.014, 2.242], [-7.765, 3.089, 2.242], [-4.659, 0.014, 2.242], [-4.659, 3.089, 2.242], [-3.106, 2.501, 3.138], [-3.106, 0.602, 3.138], [0.0, 2.501, 3.138], [0.0, 0.602, 3.138], [-9.318, 2.501, 3.138], [-9.318, 0.602, 3.138], [-6.212, 2.501, 3.138], [-6.212, 0.602, 3.138], [0.0, 0.014, 4.931], [0.0, 3.089, 4.931], [-9.318, 0.014, 4.931], [-9.318, 3.089, 4.931], [-6.212, 0.014, 4.931], [-6.212, 3.089, 4.931], [-3.106, 0.014, 4.931], [-3.106, 3.089, 4.931], [-1.556, 2.497, 5.842], [-1.563, 0.593, 5.854], [-10.873, 2.498, 5.822], [-10.875, 0.603, 5.811], [-7.764, 2.504, 5.814], [-7.754, 0.611, 5.805], [-4.656, 2.502, 5.831], [-4.651, 0.6, 5.852], [-7.735, 5.007, 7.594], [-10.874, 4.988, 7.604], [-7.754, 3.113, 7.587], [-1.571, 4.971, 7.666], [-4.636, 4.99, 7.665], [-10.885, 3.09, 7.607], [-4.644, 3.091, 7.622], [-1.572, 3.067, 7.65], [-9.295, 0.63, 8.413], [-6.219, 2.528, 8.487], [-9.312, 2.517, 8.481], [-0.008, 0.581, 8.512], [-12.417, 2.476, 8.519], [-3.127, 2.479, 8.548], [-6.185, 0.636, 8.534], [-3.106, 0.574, 8.659], [-9.269, 5.034, 10.192], [-6.242, 3.177, 10.238], [-9.337, 3.143, 10.239], [-12.337, 4.945, 10.31], [-6.259, 0.081, 10.343], [-0.012, 3.047, 10.328], [-3.162, 3.046, 10.369], [-3.092, 4.948, 10.529], [-1.563, 2.364, 11.101], [-10.79, 0.556, 11.051], [-7.787, 0.737, 11.147], [-4.81, 2.632, 11.212], [-10.832, 2.412, 11.206], [-7.828, 2.644, 11.197], [-1.438, 0.501, 11.322], [-4.685, 0.634, 11.516], [-1.328, 1.125, 12.912], [-4.384, 4.733, 12.919], [-9.827, 4.91, 13.164], [-7.606, 3.343, 13.268], [-6.741, 0.99, 13.304], [-0.452, 3.777, 13.386], [-10.684, 2.426, 13.348], [-3.542, 2.376, 13.576], [-5.901, 3.481, 13.766], [-2.813, 4.899, 13.832], [-12.006, 1.296, 13.902], [-8.994, 2.417, 13.957], [-2.358, 3.89, 15.303], [-11.659, 0.19, 15.325], [-5.473, 2.586, 15.315], [-8.601, 1.36, 15.353], [-1.512, 1.443, 15.696], [-4.646, 0.162, 15.694], [-7.748, 3.914, 15.713], [-10.846, 2.71, 15.792], [-0.668, 3.984, 16.098], [-6.873, 1.435, 16.092], [-9.983, 0.251, 16.133], [-3.768, 2.695, 16.122], [-3.372, 1.71, 17.631], [-0.294, 2.96, 17.647], [-6.483, 0.45, 17.626], [-9.603, 4.201, 17.651], [-5.644, 2.975, 18.004], [-2.523, 4.238, 18.018], [-8.737, 1.745, 18.007], [-11.846, 0.517, 18.043], [-4.779, 0.536, 18.4], [-1.664, 1.798, 18.407], [-7.891, 4.274, 18.419], [-10.99, 3.051, 18.437], [-4.387, 4.51, 19.923], [-1.283, 0.803, 19.97], [-7.512, 3.254, 19.923], [-10.601, 2.037, 19.941], [-6.648, 0.802, 20.306], [-3.537, 2.059, 20.285], [-9.754, 4.565, 20.352], [-0.431, 3.331, 20.352], [-5.81, 3.335, 20.7], [-2.68, 4.617, 20.724], [-8.886, 2.122, 20.711], [-12.006, 0.897, 20.746]]}}], "notes_on_the_results": {"notes": ["the search could add or remove atoms at the chemical potentials given, as if from a reservoir, and the interface energy includes what that gained; had the two crystals been their only source, with pure elements left over, the same cells would give 2.15 J/m², or less if those elements reacted in turn"]}, "run_times": ["structure search with the learned potential PET-MAD, 3 runs (215 to 217 atoms): 865 to 995 s each on 16 vCPUs (AMD EPYC, Intel Xeon).", "r²SCAN relaxation in our DFT code, 3 runs (215 to 217 atoms): 237 to 610 s each on 16 vCPUs (Intel Xeon).", "r²SCAN single point in our DFT code (216 atoms): 472 s on 16 vCPUs (Intel Xeon).", "r²SCAN single point in our DFT code, 2 runs (215 to 217 atoms): 131 to 160 s each on 16 vCPUs (Intel Xeon)."]}